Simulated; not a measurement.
{"series": "On β-Si₃N₄(0001) with 6.0 F and 6.0 NH per nm², a reagent hands one CH₃ to one Si atom, and leaves with one of the surface's halogen atoms", "what_changes": "the reagent", "about": "These values are gathered from the members' own records, and the series may have further members that aren't given here. A pair of members is compared in the methods that have both. The methods disagree on it if two put it in opposite orders, each by more than any stated margin, and it's otherwise too close to tell if one is within that margin. Signs are counted likewise. A percentage is null where the mean size is within the margin. Agreement between methods doesn't show that they're right.", "quantities": [{"quantity": "the barrier from the lowest earlier minimum on the surface to the saddle, in eV", "methods_and_checks": ["A model of a step in thermal atomic layer etching. Materials and reagents are varied systematically, so this pair needn't be a known or workable etch. A star marks what is bound to the surface. Each gas is the one written molecule, though some would condense or form dimers, as those of Al and Ga do strongly. Plane-wave PAW DFT on slabs in the DFT code, with no zero-point terms. A learned potential proposed the structures, r²SCAN+rVV10 converged them, and any other method is a single point on those. This sort missed our check against the temperatures at which chlorosilanes begin to exchange Cl for F on fluoride powders, which tests only an order. Over 14 cases, the path's highest point over the free reagent in r²SCAN+rVV10 put 16 of 22 like pairs (73%) in the measured order, where the mark was 75% and chance gives 50%. No other reagent or sort of surface was tested. Si(CH₃)₄, which doesn't react, lay above SiCl₄ on 5 of the 5 fluorides that have both values, where the mark was 5 of 6. No single step's measured barrier was found. RPBE has no dispersion term, so can put a state that dispersion binds, as it does a large adsorbed molecule, far too high. The methods' agreement is therefore also counted without it. A value “on a cluster” is a hybrid's on the slab, corrected to the named method on a cluster that is cut from it, and so isn't independent of that hybrid's. A search with twice the effort and another seed led DFT to a highest saddle or a product over 0.1 eV lower in 8 of 28 repeated cases (by up to 1.19 eV), and to another sort of outcome in 3. On bare oxides alone, it found a lower one in 4 of 7. "], "members": [{"member": "Al(CH₃)₃", "note": "F* + Al(CH₃)₃ → CH₃* + AlF(CH₃)₂. Al goes to a terminal F of the same Si atom. The Al–F bond is already made at the path's start, and its forming may have a barrier. Its own record lists a doubt.", "r²SCAN+rVV10": 1.46, "CCSD(T) on a cluster": 1.53, "HSE06-D3(BJ)": 1.5, "rev-vdW-DF2": 1.42, "RPBE": 1.81, "ωB97M-V": 1.49}, {"member": "AlCl(CH₃)₂", "note": "F* + AlCl(CH₃)₂ → CH₃* + AlFCl(CH₃). Al goes to a terminal F of the same Si atom. The Al–F bond is already made at the path's start, and its forming may have a barrier. Its own record lists a doubt.", "r²SCAN+rVV10": 1.76, "CCSD(T) on a cluster": 1.86, "HSE06-D3(BJ)": 1.83, "rev-vdW-DF2": 1.73, "RPBE": 2.06, "ωB97M-V": 1.8}, {"member": "In(CH₃)₃", "note": "F* + In(CH₃)₃ → CH₃* + InF(CH₃)₂. In goes to a terminal F of the same Si atom. The In–F bond is already made at the path's start, and its forming may have a barrier. Its own record lists a doubt.", "r²SCAN+rVV10": 1.76, "CCSD(T) on a cluster": 1.88, "HSE06-D3(BJ)": 1.87, "rev-vdW-DF2": 1.76, "RPBE": 2.25, "ωB97M-V": 1.83}, {"member": "Si(CH₃)₄", "note": "F* + Si(CH₃)₄ → CH₃* + SiF(CH₃)₃. Si goes to a terminal F of the same Si atom. Its own record lists a doubt.", "r²SCAN+rVV10": 3.46, "CCSD(T) on a cluster": 3.62, "HSE06-D3(BJ)": 3.52, "rev-vdW-DF2": 3.32, "RPBE": 3.91, "ωB97M-V": 3.44}], "agreement": {"margin": 0.03, "all methods but CCSD(T) on a cluster and RPBE": {"on_each_member's_sign": {"agree": 4, "disagree": 0}, "on_each_pair's_order": {"agree": 5, "disagree": 0, "too_close_to_tell": 1}}, "all methods": {"on_each_member's_sign": {"agree": 4, "disagree": 0}, "on_each_pair's_order": {"agree": 5, "disagree": 0, "too_close_to_tell": 1}}, "HSE06-D3(BJ) against r²SCAN+rVV10": {"on_each_member's_sign": {"agree": 4, "disagree": 0}, "on_each_pair's_order": {"agree": 5, "disagree": 0, "too_close_to_tell": 1}, "mean_difference": 0.07, "mean_absolute_difference_as_percent_of_the_mean_size": 3.3, "mean_absolute_difference_in_changes_between_members_as_percent_of_their_mean_size": 3.7}, "rev-vdW-DF2 against r²SCAN+rVV10": {"on_each_member's_sign": {"agree": 4, "disagree": 0}, "on_each_pair's_order": {"agree": 5, "disagree": 0, "too_close_to_tell": 1}, "mean_difference": -0.0525, "mean_absolute_difference_as_percent_of_the_mean_size": 2.5, "mean_absolute_difference_in_changes_between_members_as_percent_of_their_mean_size": 7.2}, "ωB97M-V against r²SCAN+rVV10": {"on_each_member's_sign": {"agree": 4, "disagree": 0}, "on_each_pair's_order": {"agree": 5, "disagree": 0, "too_close_to_tell": 1}, "mean_difference": 0.03, "mean_absolute_difference_as_percent_of_the_mean_size": 1.9, "mean_absolute_difference_in_changes_between_members_as_percent_of_their_mean_size": 4.7}, "CCSD(T) on a cluster against r²SCAN+rVV10": {"on_each_member's_sign": {"agree": 4, "disagree": 0}, "on_each_pair's_order": {"agree": 5, "disagree": 0, "too_close_to_tell": 1}, "mean_difference": 0.113, "mean_absolute_difference_as_percent_of_the_mean_size": 5.3, "mean_absolute_difference_in_changes_between_members_as_percent_of_their_mean_size": 4.8}, "RPBE against r²SCAN+rVV10": {"on_each_member's_sign": {"agree": 4, "disagree": 0}, "on_each_pair's_order": {"agree": 5, "disagree": 0, "too_close_to_tell": 1}, "mean_difference": 0.398, "mean_absolute_difference_as_percent_of_the_mean_size": 18.8, "mean_absolute_difference_in_changes_between_members_as_percent_of_their_mean_size": 11.2}}}, {"quantity": "the largest rise on the whole way from the reactants to the products, any desorption included, in eV", "methods_and_checks": ["A model of a step in thermal atomic layer etching. Materials and reagents are varied systematically, so this pair needn't be a known or workable etch. A star marks what is bound to the surface. Each gas is the one written molecule, though some would condense or form dimers, as those of Al and Ga do strongly. Plane-wave PAW DFT on slabs in the DFT code, with no zero-point terms. A learned potential proposed the structures, r²SCAN+rVV10 converged them, and any other method is a single point on those. This sort missed our check against the temperatures at which chlorosilanes begin to exchange Cl for F on fluoride powders, which tests only an order. Over 14 cases, the path's highest point over the free reagent in r²SCAN+rVV10 put 16 of 22 like pairs (73%) in the measured order, where the mark was 75% and chance gives 50%. No other reagent or sort of surface was tested. Si(CH₃)₄, which doesn't react, lay above SiCl₄ on 5 of the 5 fluorides that have both values, where the mark was 5 of 6. No single step's measured barrier was found. RPBE has no dispersion term, so can put a state that dispersion binds, as it does a large adsorbed molecule, far too high. The methods' agreement is therefore also counted without it. A value “on a cluster” is a hybrid's on the slab, corrected to the named method on a cluster that is cut from it, and so isn't independent of that hybrid's. A search with twice the effort and another seed led DFT to a highest saddle or a product over 0.1 eV lower in 8 of 28 repeated cases (by up to 1.19 eV), and to another sort of outcome in 3. On bare oxides alone, it found a lower one in 4 of 7. "], "members": [{"member": "Al(CH₃)₃", "note": "F* + Al(CH₃)₃ → CH₃* + AlF(CH₃)₂. Al goes to a terminal F of the same Si atom. The Al–F bond is already made at the path's start, and its forming may have a barrier. Its own record lists a doubt.", "r²SCAN+rVV10": 1.46, "CCSD(T) on a cluster": 1.53, "HSE06-D3(BJ)": 1.5, "rev-vdW-DF2": 1.42, "RPBE": 1.99, "ωB97M-V": 1.49}, {"member": "AlCl(CH₃)₂", "note": "F* + AlCl(CH₃)₂ → CH₃* + AlFCl(CH₃). Al goes to a terminal F of the same Si atom. The Al–F bond is already made at the path's start, and its forming may have a barrier. Its own record lists a doubt.", "r²SCAN+rVV10": 1.76, "CCSD(T) on a cluster": 1.86, "HSE06-D3(BJ)": 1.83, "rev-vdW-DF2": 1.73, "RPBE": 2.12, "ωB97M-V": 1.8}, {"member": "In(CH₃)₃", "note": "F* + In(CH₃)₃ → CH₃* + InF(CH₃)₂. In goes to a terminal F of the same Si atom. The In–F bond is already made at the path's start, and its forming may have a barrier. Its own record lists a doubt.", "r²SCAN+rVV10": 1.76, "CCSD(T) on a cluster": 1.88, "HSE06-D3(BJ)": 1.87, "rev-vdW-DF2": 1.76, "RPBE": 2.45, "ωB97M-V": 1.83}, {"member": "Si(CH₃)₄", "note": "F* + Si(CH₃)₄ → CH₃* + SiF(CH₃)₃. Si goes to a terminal F of the same Si atom. Its own record lists a doubt.", "r²SCAN+rVV10": 3.46, "CCSD(T) on a cluster": 3.62, "HSE06-D3(BJ)": 3.52, "rev-vdW-DF2": 3.32, "RPBE": 4.18, "ωB97M-V": 3.44}], "agreement": {"margin": 0.03, "all methods but CCSD(T) on a cluster and RPBE": {"on_each_member's_sign": {"agree": 4, "disagree": 0}, "on_each_pair's_order": {"agree": 5, "disagree": 0, "too_close_to_tell": 1}}, "all methods": {"on_each_member's_sign": {"agree": 4, "disagree": 0}, "on_each_pair's_order": {"agree": 5, "disagree": 0, "too_close_to_tell": 1}}, "HSE06-D3(BJ) against r²SCAN+rVV10": {"on_each_member's_sign": {"agree": 4, "disagree": 0}, "on_each_pair's_order": {"agree": 5, "disagree": 0, "too_close_to_tell": 1}, "mean_difference": 0.07, "mean_absolute_difference_as_percent_of_the_mean_size": 3.3, "mean_absolute_difference_in_changes_between_members_as_percent_of_their_mean_size": 3.7}, "rev-vdW-DF2 against r²SCAN+rVV10": {"on_each_member's_sign": {"agree": 4, "disagree": 0}, "on_each_pair's_order": {"agree": 5, "disagree": 0, "too_close_to_tell": 1}, "mean_difference": -0.0525, "mean_absolute_difference_as_percent_of_the_mean_size": 2.5, "mean_absolute_difference_in_changes_between_members_as_percent_of_their_mean_size": 7.2}, "ωB97M-V against r²SCAN+rVV10": {"on_each_member's_sign": {"agree": 4, "disagree": 0}, "on_each_pair's_order": {"agree": 5, "disagree": 0, "too_close_to_tell": 1}, "mean_difference": 0.03, "mean_absolute_difference_as_percent_of_the_mean_size": 1.9, "mean_absolute_difference_in_changes_between_members_as_percent_of_their_mean_size": 4.7}, "CCSD(T) on a cluster against r²SCAN+rVV10": {"on_each_member's_sign": {"agree": 4, "disagree": 0}, "on_each_pair's_order": {"agree": 5, "disagree": 0, "too_close_to_tell": 1}, "mean_difference": 0.113, "mean_absolute_difference_as_percent_of_the_mean_size": 5.3, "mean_absolute_difference_in_changes_between_members_as_percent_of_their_mean_size": 4.8}, "RPBE against r²SCAN+rVV10": {"on_each_member's_sign": {"agree": 4, "disagree": 0}, "on_each_pair's_order": {"agree": 5, "disagree": 0, "too_close_to_tell": 1}, "mean_difference": 0.575, "mean_absolute_difference_as_percent_of_the_mean_size": 27.3, "mean_absolute_difference_in_changes_between_members_as_percent_of_their_mean_size": 20.7}}}, {"quantity": "the saddle's energy from the gas, in eV", "methods_and_checks": ["A model of a step in thermal atomic layer etching. Materials and reagents are varied systematically, so this pair needn't be a known or workable etch. A star marks what is bound to the surface. Each gas is the one written molecule, though some would condense or form dimers, as those of Al and Ga do strongly. Plane-wave PAW DFT on slabs in the DFT code, with no zero-point terms. A learned potential proposed the structures, r²SCAN+rVV10 converged them, and any other method is a single point on those. This sort missed our check against the temperatures at which chlorosilanes begin to exchange Cl for F on fluoride powders, which tests only an order. Over 14 cases, the path's highest point over the free reagent in r²SCAN+rVV10 put 16 of 22 like pairs (73%) in the measured order, where the mark was 75% and chance gives 50%. No other reagent or sort of surface was tested. Si(CH₃)₄, which doesn't react, lay above SiCl₄ on 5 of the 5 fluorides that have both values, where the mark was 5 of 6. No single step's measured barrier was found. RPBE has no dispersion term, so can put a state that dispersion binds, as it does a large adsorbed molecule, far too high. The methods' agreement is therefore also counted without it. A value “on a cluster” is a hybrid's on the slab, corrected to the named method on a cluster that is cut from it, and so isn't independent of that hybrid's. A search with twice the effort and another seed led DFT to a highest saddle or a product over 0.1 eV lower in 8 of 28 repeated cases (by up to 1.19 eV), and to another sort of outcome in 3. On bare oxides alone, it found a lower one in 4 of 7. "], "members": [{"member": "Al(CH₃)₃", "note": "F* + Al(CH₃)₃ → CH₃* + AlF(CH₃)₂. Al goes to a terminal F of the same Si atom. The Al–F bond is already made at the path's start, and its forming may have a barrier. Its own record lists a doubt.", "r²SCAN+rVV10": 0.74, "CCSD(T) on a cluster": 0.79, "HSE06-D3(BJ)": 0.74, "rev-vdW-DF2": 0.84, "RPBE": 1.99, "ωB97M-V": 0.75}, {"member": "AlCl(CH₃)₂", "note": "F* + AlCl(CH₃)₂ → CH₃* + AlFCl(CH₃). Al goes to a terminal F of the same Si atom. The Al–F bond is already made at the path's start, and its forming may have a barrier. Its own record lists a doubt.", "r²SCAN+rVV10": 0.86, "CCSD(T) on a cluster": 0.95, "HSE06-D3(BJ)": 0.86, "rev-vdW-DF2": 0.98, "RPBE": 2.12, "ωB97M-V": 0.89}, {"member": "In(CH₃)₃", "note": "F* + In(CH₃)₃ → CH₃* + InF(CH₃)₂. In goes to a terminal F of the same Si atom. The In–F bond is already made at the path's start, and its forming may have a barrier. Its own record lists a doubt.", "r²SCAN+rVV10": 1.17, "CCSD(T) on a cluster": 1.29, "HSE06-D3(BJ)": 1.23, "rev-vdW-DF2": 1.3, "RPBE": 2.45, "ωB97M-V": 1.23}, {"member": "Si(CH₃)₄", "note": "F* + Si(CH₃)₄ → CH₃* + SiF(CH₃)₃. Si goes to a terminal F of the same Si atom. Its own record lists a doubt.", "r²SCAN+rVV10": 3.09, "CCSD(T) on a cluster": 3.21, "HSE06-D3(BJ)": 3.09, "rev-vdW-DF2": 3.01, "RPBE": 4.18, "ωB97M-V": 3.03}], "agreement": {"margin": 0.03, "all methods but CCSD(T) on a cluster and RPBE": {"on_each_member's_sign": {"agree": 4, "disagree": 0}, "on_each_pair's_order": {"agree": 6, "disagree": 0}}, "all methods": {"on_each_member's_sign": {"agree": 4, "disagree": 0}, "on_each_pair's_order": {"agree": 6, "disagree": 0}}, "HSE06-D3(BJ) against r²SCAN+rVV10": {"on_each_member's_sign": {"agree": 4, "disagree": 0}, "on_each_pair's_order": {"agree": 6, "disagree": 0}, "mean_difference": 0.015, "mean_absolute_difference_as_percent_of_the_mean_size": 1.0, "mean_absolute_difference_in_changes_between_members_as_percent_of_their_mean_size": 2.4}, "rev-vdW-DF2 against r²SCAN+rVV10": {"on_each_member's_sign": {"agree": 4, "disagree": 0}, "on_each_pair's_order": {"agree": 6, "disagree": 0}, "mean_difference": 0.0675, "mean_absolute_difference_as_percent_of_the_mean_size": 7.3, "mean_absolute_difference_in_changes_between_members_as_percent_of_their_mean_size": 8.8}, "ωB97M-V against r²SCAN+rVV10": {"on_each_member's_sign": {"agree": 4, "disagree": 0}, "on_each_pair's_order": {"agree": 6, "disagree": 0}, "mean_difference": 0.01, "mean_absolute_difference_as_percent_of_the_mean_size": 2.7, "mean_absolute_difference_in_changes_between_members_as_percent_of_their_mean_size": 5.2}, "CCSD(T) on a cluster against r²SCAN+rVV10": {"on_each_member's_sign": {"agree": 4, "disagree": 0}, "on_each_pair's_order": {"agree": 6, "disagree": 0}, "mean_difference": 0.095, "mean_absolute_difference_as_percent_of_the_mean_size": 6.5, "mean_absolute_difference_in_changes_between_members_as_percent_of_their_mean_size": 3.3}, "RPBE against r²SCAN+rVV10": {"on_each_member's_sign": {"agree": 4, "disagree": 0}, "on_each_pair's_order": {"agree": 6, "disagree": 0}, "mean_difference": 1.22, "mean_absolute_difference_as_percent_of_the_mean_size": 83.3, "mean_absolute_difference_in_changes_between_members_as_percent_of_their_mean_size": 7.9}}}, {"quantity": "the adsorption energy, in eV", "methods_and_checks": ["A model of a step in thermal atomic layer etching. Materials and reagents are varied systematically, so this pair needn't be a known or workable etch. A star marks what is bound to the surface. Each gas is the one written molecule, though some would condense or form dimers, as those of Al and Ga do strongly. Plane-wave PAW DFT on slabs in the DFT code, with no zero-point terms. A learned potential proposed the structures, r²SCAN+rVV10 converged them, and any other method is a single point on those. This sort missed our check against the temperatures at which chlorosilanes begin to exchange Cl for F on fluoride powders, which tests only an order. Over 14 cases, the path's highest point over the free reagent in r²SCAN+rVV10 put 16 of 22 like pairs (73%) in the measured order, where the mark was 75% and chance gives 50%. No other reagent or sort of surface was tested. Si(CH₃)₄, which doesn't react, lay above SiCl₄ on 5 of the 5 fluorides that have both values, where the mark was 5 of 6. No single step's measured barrier was found. RPBE has no dispersion term, so can put a state that dispersion binds, as it does a large adsorbed molecule, far too high. The methods' agreement is therefore also counted without it. A value “on a cluster” is a hybrid's on the slab, corrected to the named method on a cluster that is cut from it, and so isn't independent of that hybrid's. A search with twice the effort and another seed led DFT to a highest saddle or a product over 0.1 eV lower in 8 of 28 repeated cases (by up to 1.19 eV), and to another sort of outcome in 3. On bare oxides alone, it found a lower one in 4 of 7. "], "members": [{"member": "Al(CH₃)₃", "note": "F* + Al(CH₃)₃ → CH₃* + AlF(CH₃)₂. The gas is bound as an adduct, by its Al to the surface's F. Its own record lists a doubt.", "r²SCAN+rVV10": -0.73, "CCSD(T) on a cluster": -0.74, "HSE06-D3(BJ)": -0.76, "rev-vdW-DF2": -0.59, "RPBE": 0.17, "ωB97M-V": -0.74}, {"member": "AlCl(CH₃)₂", "note": "F* + AlCl(CH₃)₂ → CH₃* + AlFCl(CH₃). The gas is bound as an adduct, by its Al to the surface's F. Its own record lists a doubt.", "r²SCAN+rVV10": -0.9, "CCSD(T) on a cluster": -0.91, "HSE06-D3(BJ)": -0.97, "rev-vdW-DF2": -0.75, "RPBE": 0.07, "ωB97M-V": -0.92}, {"member": "In(CH₃)₃", "note": "F* + In(CH₃)₃ → CH₃* + InF(CH₃)₂. The gas is bound as an adduct, by its In to the surface's F. Its own record lists a doubt.", "r²SCAN+rVV10": -0.58, "CCSD(T) on a cluster": -0.59, "HSE06-D3(BJ)": -0.64, "rev-vdW-DF2": -0.46, "RPBE": 0.2, "ωB97M-V": -0.6}, {"member": "Si(CH₃)₄", "note": "F* + Si(CH₃)₄ → CH₃* + SiF(CH₃)₃. Its own record lists a doubt.", "r²SCAN+rVV10": -0.37, "CCSD(T) on a cluster": -0.4, "HSE06-D3(BJ)": -0.43, "rev-vdW-DF2": -0.31, "RPBE": 0.27, "ωB97M-V": -0.4}], "agreement": {"margin": 0.03, "all methods but CCSD(T) on a cluster and RPBE": {"on_each_member's_sign": {"agree": 4, "disagree": 0}, "on_each_pair's_order": {"agree": 6, "disagree": 0}}, "all methods": {"on_each_member's_sign": {"agree": 0, "disagree": 4}, "on_each_pair's_order": {"agree": 5, "disagree": 0, "too_close_to_tell": 1}}, "HSE06-D3(BJ) against r²SCAN+rVV10": {"on_each_member's_sign": {"agree": 4, "disagree": 0}, "on_each_pair's_order": {"agree": 6, "disagree": 0}, "mean_difference": -0.055, "mean_absolute_difference_as_percent_of_the_mean_size": 8.5, "mean_absolute_difference_in_changes_between_members_as_percent_of_their_mean_size": 6.9}, "rev-vdW-DF2 against r²SCAN+rVV10": {"on_each_member's_sign": {"agree": 4, "disagree": 0}, "on_each_pair's_order": {"agree": 6, "disagree": 0}, "mean_difference": 0.117, "mean_absolute_difference_as_percent_of_the_mean_size": 18.2, "mean_absolute_difference_in_changes_between_members_as_percent_of_their_mean_size": 16.7}, "ωB97M-V against r²SCAN+rVV10": {"on_each_member's_sign": {"agree": 4, "disagree": 0}, "on_each_pair's_order": {"agree": 6, "disagree": 0}, "mean_difference": -0.02, "mean_absolute_difference_as_percent_of_the_mean_size": 3.1, "mean_absolute_difference_in_changes_between_members_as_percent_of_their_mean_size": 3.4}, "CCSD(T) on a cluster against r²SCAN+rVV10": {"on_each_member's_sign": {"agree": 4, "disagree": 0}, "on_each_pair's_order": {"agree": 6, "disagree": 0}, "mean_difference": -0.015, "mean_absolute_difference_as_percent_of_the_mean_size": 2.3, "mean_absolute_difference_in_changes_between_members_as_percent_of_their_mean_size": 3.4}, "RPBE against r²SCAN+rVV10": {"on_each_member's_sign": {"agree": 0, "disagree": 4}, "on_each_pair's_order": {"agree": 5, "disagree": 0, "too_close_to_tell": 1}, "mean_difference": 0.823, "mean_absolute_difference_as_percent_of_the_mean_size": 127.5, "mean_absolute_difference_in_changes_between_members_as_percent_of_their_mean_size": 63.8}}}, {"quantity": "the reaction energy, in eV", "methods_and_checks": ["A model of a step in thermal atomic layer etching. Materials and reagents are varied systematically, so this pair needn't be a known or workable etch. A star marks what is bound to the surface. Each gas is the one written molecule, though some would condense or form dimers, as those of Al and Ga do strongly. Plane-wave PAW DFT on slabs in the DFT code, with no zero-point terms. A learned potential proposed the structures, r²SCAN+rVV10 converged them, and any other method is a single point on those. This sort missed our check against the temperatures at which chlorosilanes begin to exchange Cl for F on fluoride powders, which tests only an order. Over 14 cases, the path's highest point over the free reagent in r²SCAN+rVV10 put 16 of 22 like pairs (73%) in the measured order, where the mark was 75% and chance gives 50%. No other reagent or sort of surface was tested. Si(CH₃)₄, which doesn't react, lay above SiCl₄ on 5 of the 5 fluorides that have both values, where the mark was 5 of 6. No single step's measured barrier was found. RPBE has no dispersion term, so can put a state that dispersion binds, as it does a large adsorbed molecule, far too high. The methods' agreement is therefore also counted without it. A value “on a cluster” is a hybrid's on the slab, corrected to the named method on a cluster that is cut from it, and so isn't independent of that hybrid's. A search with twice the effort and another seed led DFT to a highest saddle or a product over 0.1 eV lower in 8 of 28 repeated cases (by up to 1.19 eV), and to another sort of outcome in 3. On bare oxides alone, it found a lower one in 4 of 7. "], "members": [{"member": "Al(CH₃)₃", "note": "F* + Al(CH₃)₃ → CH₃* + AlF(CH₃)₂. Its own record lists a doubt.", "r²SCAN+rVV10": -0.38, "CCSD(T) on a cluster": -0.44, "HSE06-D3(BJ)": -0.46, "rev-vdW-DF2": -0.46, "RPBE": -0.29, "ωB97M-V": -0.43}, {"member": "AlCl(CH₃)₂", "note": "F* + AlCl(CH₃)₂ → CH₃* + AlFCl(CH₃). Its own record lists a doubt.", "r²SCAN+rVV10": -0.22, "CCSD(T) on a cluster": -0.29, "HSE06-D3(BJ)": -0.29, "rev-vdW-DF2": -0.29, "RPBE": -0.12, "ωB97M-V": -0.27}, {"member": "In(CH₃)₃", "note": "F* + In(CH₃)₃ → CH₃* + InF(CH₃)₂. Its own record lists a doubt.", "r²SCAN+rVV10": 0.41, "CCSD(T) on a cluster": 0.48, "HSE06-D3(BJ)": 0.37, "rev-vdW-DF2": 0.3, "RPBE": 0.44, "ωB97M-V": 0.43}, {"member": "Si(CH₃)₄", "note": "F* + Si(CH₃)₄ → CH₃* + SiF(CH₃)₃. Its own record lists a doubt.", "r²SCAN+rVV10": 0.09, "CCSD(T) on a cluster": 0.07, "HSE06-D3(BJ)": 0.03, "rev-vdW-DF2": 0.05, "RPBE": 0.2, "ωB97M-V": 0.04}], "agreement": {"margin": 0.03, "all methods but CCSD(T) on a cluster and RPBE": {"on_each_member's_sign": {"agree": 3, "disagree": 0, "too_close_to_tell": 1}, "on_each_pair's_order": {"agree": 6, "disagree": 0}}, "all methods": {"on_each_member's_sign": {"agree": 3, "disagree": 0, "too_close_to_tell": 1}, "on_each_pair's_order": {"agree": 6, "disagree": 0}}, "HSE06-D3(BJ) against r²SCAN+rVV10": {"on_each_member's_sign": {"agree": 3, "disagree": 0, "too_close_to_tell": 1}, "on_each_pair's_order": {"agree": 6, "disagree": 0}, "mean_difference": -0.0625, "mean_absolute_difference_as_percent_of_the_mean_size": 22.7, "mean_absolute_difference_in_changes_between_members_as_percent_of_their_mean_size": 4.9}, "rev-vdW-DF2 against r²SCAN+rVV10": {"on_each_member's_sign": {"agree": 4, "disagree": 0}, "on_each_pair's_order": {"agree": 6, "disagree": 0}, "mean_difference": -0.075, "mean_absolute_difference_as_percent_of_the_mean_size": 27.3, "mean_absolute_difference_in_changes_between_members_as_percent_of_their_mean_size": 8.2}, "ωB97M-V against r²SCAN+rVV10": {"on_each_member's_sign": {"agree": 4, "disagree": 0}, "on_each_pair's_order": {"agree": 6, "disagree": 0}, "mean_difference": -0.0325, "mean_absolute_difference_as_percent_of_the_mean_size": 15.5, "mean_absolute_difference_in_changes_between_members_as_percent_of_their_mean_size": 7.8}, "CCSD(T) on a cluster against r²SCAN+rVV10": {"on_each_member's_sign": {"agree": 4, "disagree": 0}, "on_each_pair's_order": {"agree": 6, "disagree": 0}, "mean_difference": -0.02, "mean_absolute_difference_as_percent_of_the_mean_size": 20.0, "mean_absolute_difference_in_changes_between_members_as_percent_of_their_mean_size": 17.2}, "RPBE against r²SCAN+rVV10": {"on_each_member's_sign": {"agree": 4, "disagree": 0}, "on_each_pair's_order": {"agree": 6, "disagree": 0}, "mean_difference": 0.0825, "mean_absolute_difference_as_percent_of_the_mean_size": 30.0, "mean_absolute_difference_in_changes_between_members_as_percent_of_their_mean_size": 9.3}}}]}